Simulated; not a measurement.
{"property": "XPS core-level shifts at a defect", "host": "zinc-blende AlAs", "formula": "AlAs", "space_group": "F-43m", "defect": "S on a site of As", "symbol": "S_As(+1)", "charge": 1, "series": ["Core-level shifts of the host's atoms around a guest on a site of As in zinc-blende AlAs"], "method": "Every value is calculated by DFT, and not measured, in the plane-wave PAW program VASP 6.6.1. The cell has 216 sites, on a lattice from r²SCAN in our DFT code, with one mean-value k-point, a cutoff of 320 eV and the PAW files Al_GW, As_GW and S_GW. The start is the lowest state of this charge in an earlier search of many sites, shapes and spins, in r²SCAN and HSE06. Its relaxation is in the meta-GGA r²SCAN, as a closed shell. That state's bonds, charges and core levels are used to choose at most three atoms, within 5.5 Å of the defect. On that structure, r²SCAN, the screened hybrid HSE06 and the GGA PBEsol give each one's binding energy as the difference of two total energies (ΔSCF), without and with a whole core hole. Its electron leaves the cell, the valence electrons relax, and the atoms and the other core electrons are held. The hole has no spin, and there is no spin–orbit coupling. Such an energy holds a constant of the PAW file, so only its shift is given, from a reference in the same supercell. Our own code aligns each cell with the perfect one by its far atoms' core levels, and takes out the potential of a charged defect's images, as Kumagai and Oba's point charges (Phys. Rev. B 89, 195205) in the crystal's calculated static permittivity. Bader charges are from critic2, with the smooth valence density summed in the whole density's basins, so they can differ from all-electron ones. The warm-ups start from neutral atoms' density, which in a charged cell draws a harmless warning from VASP's mixer (BRMIX).", "definitions": "A positive shift is to a higher binding energy. It's that between two peaks of one sample, with one Fermi level, in the limit of few defects. A defect that moves the Fermi level also moves all the peaks together, which isn't counted. A charged defect's own potential is counted, with no screening by free carriers or by a nearby defect of the other sign. The initial-state part is from the Kohn–Sham core level in the ground state, and the screening part is the rest, which is negative where the electrons screen the hole better than at the reference. The final state is the one that an SCF with a closed shell reached, and there are no satellites, widths or intensities. Few atoms lie beside a dilute defect, so a shift doesn't show that its peak could be seen. A small v is a vacancy.", "lab_check": "This method missed its lab check, whose mark was a mean miss of 25%. On 36 shifts of a host's atom with one or two known bonds changed, r²SCAN's mean miss was 0.63 eV, or 56% of the measured shifts' mean size (59% in HSE06 and 52% in PBEsol). Of the 34 that were measured at 0.3 eV or more, it gave 33 the right sign and 1 almost no shift, but it gave the smaller shift of Si–H in silicon the wrong sign. All are lines of O, C, Si, Ge or As, so no metal's line was checked, and none was measured at a lone defect in a bulk crystal. They are of the same bond at a surface, at an interface or in a film, where its strain, screening and charge differ. Our shift was too large in 13 of the 14 where our defect was charged (mostly O–H), and too small in 15 of the 22 where it was neutral. On 6 shifts between two forms of a guest, mostly in heavily doped or implanted samples, r²SCAN's mean miss was 2.55 eV (89%), with every sign right. Most of that miss is from two shifts in SiO₂ between forms of opposite charge, which it made about 2.5 times too large.", "known_error": "In our tests in r²SCAN, a cell about twice as large moved 35 shifts at 16 charged defects by a mean 0.02 eV (1.5% of their mean size) and at most 0.08, and 12 shifts at 6 neutral ones by a mean 0.04 eV (6%) and at most 0.15, at a deep defect in silicon. A cutoff of 600 eV with harder PAW files for the light elements moved 20 shifts by a mean 0.01 eV (0.7%). Like atoms' core levels in the perfect cells differ by up to 0.04 eV, and mostly by under 0.01, so a shift of under 0.1 eV means little. Searching 47 defects again, with three times the random moves, found a state that was over 0.1 eV lower at 5 of their 154 stable charges (3%), all in oxides.", "notes": ["S's own line isn't given, as this defect is the reference for S's other forms in this crystal.", "With one k-point, atoms that should be alike beside a deep defect in silicon can differ in their places and shifts, and the most shifted of them is the one given. This host has shown the same error.", "In our tests on a few gas molecules, the frozen core of this PAW file for Al put two Al 2p shifts a mean 0.15 eV (12%) off all-electron ΔSCF's in PySCF.", "This PAW file for As freezes the shallow 3d shell that holds the hole, which can put its shifts off, above all beside O or F. "], "lines": [{"line": "Al 2p", "atom": "Al3", "which": "the Al whose bonds the defect changes most, or one of several such, which is on or near a site of its own, 2.5 Å from the nearest part of the defect", "neighbours_in_r²SCAN": "3 As at 2.44 Å and 1 S at 2.47 Å", "Bader_charge_in_r²SCAN_e": 2.02, "against": "the line of Al in the perfect crystal", "shift_eV": {"r²SCAN": 0.9, "HSE06": 0.91, "PBEsol": 0.83}, "agreement_between_methods": "The three methods agree on the sign. They span 0.08 eV, or 9% of their mean size.", "parts_in_r²SCAN_eV": {"initial_state": 0.85, "screening": 0.05}, "alignment_and_images_included_in_r²SCAN_eV": 0.22, "reference_sites_in_r²SCAN": [{"neighbours": "4 As at 2.46 Å", "Bader_charge_e": 1.99}]}, {"line": "As 3d", "atom": "As13", "which": "of the As at and around the defect, the one with the largest initial-state shift, which is on or near a site of its own, 4.0 Å from the nearest part of the defect", "neighbours_in_r²SCAN": "4 Al at 2.44 to 2.48 Å", "Bader_charge_in_r²SCAN_e": -1.99, "against": "the line of As in the perfect crystal", "shift_eV": {"r²SCAN": 0.37, "HSE06": 0.37, "PBEsol": 0.34}, "agreement_between_methods": "The three methods agree on the sign. They span 0.03 eV, or 8% of their mean size.", "parts_in_r²SCAN_eV": {"initial_state": 0.36, "screening": 0.01}, "alignment_and_images_included_in_r²SCAN_eV": 0.22, "reference_sites_in_r²SCAN": [{"neighbours": "4 Al at 2.46 Å", "Bader_charge_e": -1.99}]}], "structure_in_r²SCAN": {"shape": "One S lies on a 4-fold site of As, with 4 Al at 2.47 Å.", "largest_force_eV_per_Å": 0.03, "triplet_above_the_closed_shell_at_this_structure_and_k_point_eV": 2.06, "nearest_and_most_shifted_atoms": {"columns": "atom, x, y and z (Å from the defect's middle), Bader charge (e), and initial-state shift (eV; Al 2p and As 3d) from its own site in the perfect crystal, or for one of the defect's own atoms from its reference", "rows": ["S1 0.000 0.000 0.000 -1.62 –", "Al2 1.425 -1.426 1.425 +2.02 +0.84", "Al3 1.424 1.426 -1.426 +2.02 +0.85", "Al4 -1.426 1.426 1.424 +2.02 +0.85", "Al5 -1.426 -1.425 -1.426 +2.02 +0.85", "As6 0.012 2.821 2.821 -1.99 +0.36", "As7 2.821 2.822 0.012 -1.99 +0.36", "As8 2.821 -2.822 -0.014 -1.99 +0.36", "As9 2.822 0.012 2.822 -1.99 +0.36", "As10 -2.822 -0.013 2.821 -1.99 +0.36", "As11 -0.013 -2.822 2.822 -1.99 +0.36", "As12 2.821 -0.013 -2.823 -1.99 +0.36", "As13 -2.822 -2.822 0.012 -1.99 +0.36", "As14 0.013 -2.821 -2.823 -1.99 +0.36", "As15 -2.823 0.014 -2.823 -1.99 +0.36", "As16 -0.014 2.823 -2.823 -1.99 +0.36"]}, "primitive_cell_Å": ["2.8394 -2.8394 0.0000", "-2.8394 0.0000 -2.8393", "2.8394 2.8394 0.0000"], "supercell_matrix": [[-3, -6, -3], [-3, 0, 3], [-3, 0, -3]], "nearest_image_Å": 17}, "run_times": ["r²SCAN relaxation in VASP, with core levels and a triplet's single point (216 atoms): 796 s on 16 vCPUs (AMD EPYC).", "r²SCAN relaxation of the perfect cell in VASP, with core levels (216 atoms): 472 s on 16 vCPUs (AMD EPYC).", "r²SCAN single point in VASP, and its Bader charges in critic2, 2 runs (216 atoms): 317 to 457 s each on 16 vCPUs (AMD EPYC).", "r²SCAN single points without a core hole and with each, in VASP, from a semilocal warm-up, 3 runs (216 atoms): 641 to 1,132 s each on 16 vCPUs (AMD EPYC).", "HSE06 single point without a core hole, in VASP, from a semilocal warm-up, 2 runs (216 atoms): 947 to 1,415 s each on 16 vCPUs (AMD EPYC).", "HSE06 single point with a core hole, in VASP, from a semilocal warm-up, 4 runs (216 atoms): 1,740 to 1,859 s each on 16 vCPUs (AMD EPYC).", "PBEsol single points without a core hole and with each, in VASP, from a semilocal warm-up, 3 runs (216 atoms): 235 to 864 s each on 16 vCPUs (AMD EPYC, Intel Xeon).", "PBEsol single point without a core hole, in VASP, from a semilocal warm-up (216 atoms): 310 s on 16 vCPUs (AMD EPYC)."]}